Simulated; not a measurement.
{"formula": "Ba2Mg12Ge7", "space_group": "P-3", "property": "band gap under pressure", "method": {"name": "r²SCAN, from cells of slightly less and more volume with the shape and atoms relaxed, at 0 K", "program": "dft", "known_error": "In our tests of r²SCAN on nine mostly stiff crystals without moments, the gap's dE/d ln V was on average 1.0 eV from the measured one and its dE/dP 7 meV per GPa, though a soft crystal's error per GPa can be many times that."}, "caution": "Some of these results are doubtful; see the notes after them.", "structure": {"cell": {"a": 11.098, "c": 4.438}, "sites": [["Ba", "2d", "1/3", "2/3", 0.2423], ["Mg", "6g", 0.0503, 0.4285, 0.7479], ["Mg", "6g", 0.1099, 0.2535, 0.2403], ["Ge", "1a", 0, 0, 0], ["Ge", "6g", 0.1133, 0.7038, 0.7445]], "relaxed_in": "r²SCAN", "starting_structure": "a calculated one from the Alexandria database"}, "values": {"gap_slope_with_pressure_meV_per_GPa": -1.2, "gap_slope_with_log_volume_eV": 0.06, "least_direct_gap_slope_with_log_volume_eV": 0.59, "hydrostatic_bulk_modulus_GPa": 50.6}, "ground_state": {"method": "r²SCAN", "program": "dft", "energy_above_hull_meV_per_atom": 15, "band_gap_eV": 0.34, "magnetic_order": "none"}, "notes_on_the_results": {"notes": ["With 1% less and more volume (steps of 0.01 in ln V), and the shape and atoms relaxed, the pressure changes by +0.52 and −0.50 GPa, which is a bulk modulus of 50.6 GPa. Each 1% of volume changes a by 0.32% and c by 0.36%.", "The r²SCAN gap changes by −1 meV when squeezed and by 0 meV when stretched, so dE/d ln V is 0.06 eV and dE/dP is −1.2 meV per GPa.", "The least direct gap changes by −5 meV when squeezed and by +7 meV when stretched, so its dE/d ln V is 0.59 eV and its dE/dP is −11.7 meV per GPa.", "A slope of under 1 eV in the volume is within the method's error, so even its sign is unsure.", "The remaining notes are on the crystal's structure and ground state.", "In r²SCAN, a gap as narrow as this crystal's is often half the real one, or less."]}, "run_times": {"this_property": ["r²SCAN relaxation in a fixed cell, 5 runs (21 atoms, 84 k-points): from 14 s (2 steps) to 25 s (4 steps) on 16 vCPUs (AMD EPYC), summing to 91 s.", "r²SCAN single point with band energies, 3 runs (21 atoms, 60 k-points, bands at 34 k-points): 8 to 10 s each on 16 vCPUs (AMD EPYC), summing to 27 s.", "Together these used 31 vCPU-minutes."]}}